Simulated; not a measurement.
{"formula": "Mg7PdIn2", "space_group": "C2/c", "property": "relaxed structure and formation energy", "method": {"name": "r²SCAN", "program": "dft", "known_error": "On alloys and other crystals with few anions or none in our tests, it missed measured formation enthalpies by 0.05 eV per atom and volumes by 1.5% on average. Its competing phases and elements may have used any of our builds. Put on one zero, their energies agreed within 0.13 meV per atom in nine of ten, but about one magnetic run in fifty ended in another state."}, "notes": ["DFT took every step of the relaxation. No distortion of lower symmetry was looked for, except any that an order of spins or orbitals brings, so the crystal may be unstable against one.", "The hull is built from a list of measured and predicted phases of these elements, in the same method. Most of those were relaxed by a learned potential and then loosely by DFT, which in a few left the potential's cell as it was.", "In our tests the cohesive energies of 22 transition metals missed by 0.4 eV per atom on average, and a compound carries its elements' errors in proportion.", "The states at the Fermi level are averaged over about 0.1 eV.", "A label such as Mg1 counts that element's sites, in the structure's order.", "The formation energy is relative to hcp Mg, fcc Pd (ferromagnetic in r²SCAN, unlike the real metal; the moments lower that metal by about 10 meV per Pd atom) and tetragonal In.", "Our list of phases has no other structure of this formula, so none was compared."], "caution": "Some of these results are doubtful; see the notes after them.", "values": {"formation_energy_eV_per_atom": -0.231, "energy_above_hull_meV_per_atom": 26, "cohesive_energy_eV_per_atom": 2.32, "band_gap_eV": 0.0, "states_at_fermi_level_per_eV_per_atom": 0.35, "unenhanced_sommerfeld_coefficient_mJ_per_K2_per_mol_of_atoms": 0.82, "density_g_per_cm3": 3.88, "volume_Å3_per_atom": 21.66, "magnetic_order": "none", "dimensions_of_bonding": 3, "is_polar": false, "nearest_neighbours_Å": {"Mg–Pd": 2.62, "Mg–In": 2.91}, "neighbours": {"Mg1": "1 Pd at 2.82 Å, 4 In (2 at 2.92 and 2 at 3.40 Å) and 6 Mg (2 at 3.05, 2 at 3.16 and 2 at 3.18 Å)", "Mg2": "2 Pd at 2.73 and 2.89 Å, 7 Mg at 2.89 to 3.44 Å and 2 In at 2.99 and 3.21 Å", "Mg3": "1 Pd at 2.68 Å, 4 In at 3.07 to 3.59 Å and 9 Mg at 3.19 to 3.66 Å", "Mg4": "1 Pd at 2.62 Å, 9 Mg at 2.89 to 3.66 Å and 2 In at 2.91 and 3.01 Å", "Pd": "9 Mg at 2.62 to 2.89 Å", "In": "10 Mg at 2.91 to 3.59 Å and 1 In at 3.16 Å"}, "lowest_mixture_of_other_formulas": [{"formula": "Mg6PdIn2", "space_group": "P-62m", "share_of_atoms": 0.658, "formation_energy_eV_per_atom": -0.283, "structure_is_from": "OQMD"}, {"formula": "Mg3In", "space_group": "Pm-3m", "share_of_atoms": 0.215, "formation_energy_eV_per_atom": -0.111, "structure_is_from": "the Materials Project"}, {"formula": "Mg26Pd7", "space_group": "Fm-3", "share_of_atoms": 0.127, "formation_energy_eV_per_atom": -0.366, "structure_is_by_analogy": true}], "energy_above_that_mixture_meV_per_atom": 26}, "structure": {"cell": {"a": 14.125, "b": 8.415, "c": 9.434, "beta": 129.41}, "sites": [["Mg", "4e", 0, 0.1678, 0.25], ["Mg", "8f", 0.1003, 0.3738, 0.1064], ["Mg", "8f", 0.1294, 0.243, 0.7901], ["Mg", "8f", 0.2191, 0.4041, 0.5308], ["Pd", "4e", 0, 0.5024, 0.25], ["In", "8f", 0.1363, 0.0285, 0.0801]], "relaxed_in": "r²SCAN", "before_relaxation": {"source": "a calculated one from the Alexandria database", "space_group": "C2/c", "cell": {"a": 14.433, "b": 8.448, "c": 9.516, "beta": 130.17}, "sites": [["Mg", "4e", 0, 0.1743, 0.25], ["Mg", "8f", 0.1026, 0.3788, 0.1096], ["Mg", "8f", 0.1292, 0.2438, 0.7862], ["Mg", "8f", 0.2228, 0.4072, 0.5307], ["Pd", "4e", 0, 0.5039, 0.25], ["In", "8f", 0.1333, 0.0331, 0.0754]]}}, "notes_on_the_results": {"notes": ["Started from a learned potential's guess instead, DFT relaxes the crystal into another form, which isn't clearly lower.", "The relaxed crystal is itself among the listed phases, one from Alexandria.", "No moments survive from a start with parallel spins."]}, "run_times": {"relaxation_and_ground_state": ["The learned potential PET-MAD, first guess at the structure, which DFT may not use (20 atoms): 12 s on 4 vCPUs (AMD EPYC).", "r²SCAN single point, 2 runs (20 atoms, 24 k-points, spin-polarised): 40 to 44 s each on 4 vCPUs (AMD EPYC).", "r²SCAN single point, 6 runs (20 atoms): from 7 s (84 k-points, light settings) to 28 s (6×6×6 k-mesh) on 16 vCPUs, summing to 82 s.", "r²SCAN relaxation, 5 runs (20 atoms): from 12 s (45 k-points, 4 steps) to 47 s (245 k-points, 4 steps) on 16 vCPUs, summing to 2.3 min.", "r²SCAN single point with band energies (20 atoms, 5×5×5 k-mesh, bands at 168 k-points): 16 s on 16 vCPUs (AMD EPYC).", "Together these used 70 vCPU-minutes."]}}